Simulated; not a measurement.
{"formula": "Nb3Sb", "space_group": "Pm-3n", "property": "surface energy and work function", "of": {"face": "(1 0 0)", "terminations": ["Nb2Sb, with Nb at 1.32 Å beneath it as cut", "Nb, with Nb2Sb at 1.32 Å beneath it as cut"]}, "method": {"name": "r²SCAN on a slab", "program": "dft", "known_error": "In our r²SCAN tests, work functions were 0.2 eV too low on average and up to 0.7 (37 faces of 16 crystals), and five elements' mean surface energies within 21% of measurement; compounds' are untested."}, "notes": ["The surface stress is rough: in our test on one face of a metal, it went from 0.8 to 1.9 N/m with the mesh and the thickness.", "The cut breaks 32.3 Nb–Nb (2.64 to 3.23 Å) and 21.5 Nb–Sb (2.95 Å) bonds per nm², for the two new faces together.", "The slab's two sides differ, so its energy and stress are their means, and any pair of numbers is in the order of the terminations.", "The slab is bare and stoichiometric. A learned potential (PET-OMat) chose its cut and starting positions, from which r²SCAN relaxed it, with its middle held. A reconstruction may have been missed, and no other thickness was tried.", "The values leave out spin–orbit coupling."], "values": {"mean_surface_energy_J_per_m2": 2.21, "work_function_eV": [3.96, 3.59], "mean_tensile_surface_stress_averaged_over_directions_N_per_m": 2.3, "outer_atoms_move_out_from_slab_middle_A": [{"Nb": -0.2, "Sb": 0.1}, {"Nb": -0.15}]}, "structure": {"cell": {"a": 5.281}, "sites": [["Nb", "6c", 0.25, 0, 0.5], ["Sb", "2a", 0, 0, 0]], "relaxed_in": "r²SCAN", "starting_structure": "a measured one from the Crystallography Open Database", "slab": {"atoms": 24, "thickness_A": 15.8, "surface_cell": {"a": 5.28, "b": 5.28, "gamma": 90.0}}}, "ground_state": {"method": "r²SCAN", "program": "dft", "energy_above_hull_meV_per_atom": 0, "magnetic_order": "none"}, "notes_on_the_results": {"notes": ["Another cut of this face gives 2.16 J/m²."]}, "run_times": {"this_property": ["The learned potential PET-OMat, first guess at the structure, which DFT may not use (8 atoms): 12 s on 4 vCPUs (AMD EPYC).", "The learned potential PET-OMat, screening and relaxations of candidate slabs, 3 runs (at most 112 atoms): from 48 s (1 face) to 2.1 min (8 faces) on 16 vCPUs (AMD EPYC), summing to 3.8 min.", "r²SCAN relaxation in a fixed cell, 5 runs (cell with vacuum): from 28 s (24 atoms, 35 k-points, 5 steps) to 58 s (40 atoms, 20 k-points, 7 steps) on 16 vCPUs (AMD EPYC), summing to 3.4 min.", "r²SCAN single point, 6 runs: from 18 s (16 atoms, 832 k-points) to 73 s (40 atoms, 48 k-points, cell with vacuum) on 16 vCPUs (AMD EPYC), summing to 4.6 min.", "r²SCAN single point, 3 runs (8 atoms): from 21 s (1,573 k-points) to 84 s (1,488 k-points) on 4 vCPUs (AMD EPYC), summing to 2.6 min.", "Together these used 3.3 vCPU-hours.", "These runs were for 5 cuts of its faces together."]}}